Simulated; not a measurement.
{"formula": "Ac2CuRuO6", "space_group": "I4/m", "property": "magnetic ground state among collinear orders", "method": {"name": "r²SCAN", "program": "dft", "known_error": "On oxides and halides that come out as metals without a U in our tests, it told rightly whether a magnet has a net moment or is an antiferromagnet in 25 of 44, and gave moments to 32 of 38 that have no magnetic order."}, "notes": ["The moments are spins alone, and a site's is that within a sphere whose radius is about 0.4 of its atom's shortest bond. That holds only a third to three quarters of a 4d or 5d ion's spin.", "A label such as O1 counts that element's sites, in the structure's order.", "The values with spin–orbit coupling rest on a further run, with no atom moved and the spins started along c. All the others leave it out.", "Without a U, r²SCAN can turn an insulating oxide or halide with moments into a metal.", "The magnetic orders were compared without spin–orbit coupling, which is strong on Ru, and can change which is lowest.", "r²SCAN can give a metal moments that are too large, or that the real one lacks, and can choose the wrong order."], "caution": "Some of these results are doubtful; see the notes after them.", "structure": {"cell": {"a": 5.589, "c": 8.277}, "sites": [["Cu", "2a", 0, 0, 0], ["Ac", "4d", 0, 0.5, 0.25], ["Ru", "2b", 0, 0, 0.5], ["O", "4e", 0, 0, 0.2644], ["O", "8h", 0.199, 0.3041, 0]], "relaxed_in": "r²SCAN", "starting_structure": "a calculated one from the Open Quantum Materials Database"}, "values": {"magnetic_order": "ferromagnetic", "kind_of_order_is_decided_in_this_method": false, "net_moment_μB_per_formula_unit": 3.0, "magnetisation_T": 0.27, "site_moments_μB": {"Cu": 0.5, "Ru": 1.28, "O1": 0.13, "O2": 0.11}, "spin_polarisation_at_fermi_level_percent": -100, "whole_band_gap_of_the_insulating_spin_eV": 2.32, "with_spin_orbit": {"sizes_of_spin_moments_μB": {"Cu": 0.5, "Ru": 1.27}, "net_spin_moment_μB_per_formula_unit": 2.99}, "without_it_on_the_same_k_points": {"sizes_of_spin_moments_μB": {"Cu": 0.5, "Ru": 1.28}, "net_spin_moment_μB_per_formula_unit": 3.0}, "list_of_orders": [{"order": "parallel spins", "energy_meV_per_magnetic_atom": 0}, {"order": "spins opposed in none of the Cu–Ru pairs at 3.95 Å and all at 4.14 Å", "energy_meV_per_magnetic_atom": 3.6}, {"order": "spins opposed in 1/4 of the Cu–Ru pairs at 3.95 Å and none at 4.14 Å", "energy_meV_per_magnetic_atom": 22}, {"order": "spins opposed in half of the Cu–Ru pairs at 3.95 Å and none at 4.14 Å", "energy_meV_per_magnetic_atom": 32}]}, "ground_state": {"method": "r²SCAN", "program": "dft", "energy_above_hull_meV_per_atom": 0}, "notes_on_the_results": {"notes": ["By their coarse meshes of k-points, the list's energies can be several meV off.", "The polarisation is averaged over about 0.1 eV, and is negative since it favours the minority spin.", "The magnetic order is undecided, since the lowest states are too close to rank with confidence. One of them has opposed spins and no net moment, and the values are for another. The pairs that O bridges at over 140° are Cu–O–Ru at 3.95 Å (156°) and 4.14 Å (180°).", "This is the lowest state found from nine collinear starts. The list's distances and energies, per Cu or Ru atom, are from rougher runs with fewer k-points, on the structure relaxed from parallel spins. With the full k-points, and relaxed only where that promised a gain, the best other state lies 2.5 meV per Cu or Ru atom higher. The list leaves out further states, from +34 up.", "The Cu and Ru ions lie on a symmetry axis and, by a rough count from the net moment, may have their d level partly filled, and no run started from a Jahn–Teller distortion that alternates from ion to ion. So r²SCAN could have missed a gap that needs such a distortion, or an order of the orbitals or charges.", "It is a half-metal, with its gap in the majority spin."]}}